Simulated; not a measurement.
{"series": "The Σ33 (225)[1-10] symmetric tilt boundary in rock salt crystals", "what_changes": "the crystal", "about": "These values are gathered from the members' own records, and the series may have further members that aren't given here. A pair of members is compared in the methods that have both. The methods disagree on it if two put it in opposite orders, each by more than any stated margin, and it's otherwise too close to tell if one is within that margin. Signs are counted likewise. A percentage is null where the mean size is within the margin. Agreement between methods doesn't show that they're right.", "quantities": [{"quantity": "the boundary's energy, in J/m²", "methods_and_checks": [{"for": ["MgO"], "about": "DFT at 0 K in the DFT code, on the lowest form that a search with potentials found, but for any that was set aside. r²SCAN relaxed it, and HSE06 and PBEsol are single points, scaled to their own bulk volumes. The boundary has the crystal's own composition. The parted faces keep the boundary's repeat, or a small multiple of it, with no larger reconstruction, and may keep part of the boundary. A larger repeat or a further search may find a weaker cut. Too few measurements could be compared to pass or fail our energies of oxides' boundaries. The mean error of r²SCAN was 0.83 J/m² for 2 loosely measured polycrystals, MgO and Al₂O₃ (45% of their size). Two or three ordered boundaries stood for each."}, {"for": ["TiN"], "about": "DFT at 0 K in the DFT code, on the lowest form that a search with potentials found, but for any that was set aside. r²SCAN relaxed it, and PBEsol and RPBE are single points, scaled to their own bulk volumes. The boundary has the crystal's own composition. The parted faces keep the boundary's repeat, with no larger reconstruction, and may keep part of the boundary. A larger repeat or a further search may find a weaker cut. Our energies of conducting compounds' boundaries have no lab check, as we found no usable measurement."}], "members": [{"member": "MgO", "r²SCAN": 2.585, "HSE06": 2.47, "PBEsol": 2.448}, {"member": "TiN", "r²SCAN": 2.782, "PBEsol": 2.926, "RPBE": 2.392}], "agreement": {"margin": 0.02, "all methods": {"on_each_member's_sign": {"agree": 2, "disagree": 0}, "on_each_pair's_order": {"agree": 1, "disagree": 0}}, "PBEsol against r²SCAN": {"on_each_member's_sign": {"agree": 2, "disagree": 0}, "on_each_pair's_order": {"agree": 1, "disagree": 0}, "mean_difference": 0.0035, "mean_absolute_difference_as_percent_of_the_mean_size": 5.2, "mean_absolute_difference_in_changes_between_members_as_percent_of_their_mean_size": 142.6}}}, {"quantity": "the work of separation, in J/m²", "methods_and_checks": [{"for": ["MgO"], "about": "DFT at 0 K in the DFT code, on the lowest form that a search with potentials found, but for any that was set aside. r²SCAN relaxed it, and HSE06 and PBEsol are single points, scaled to their own bulk volumes. The boundary has the crystal's own composition. The parted faces keep the boundary's repeat, or a small multiple of it, with no larger reconstruction, and may keep part of the boundary. A larger repeat or a further search may find a weaker cut. Too few measurements could be compared to pass or fail our energies of oxides' boundaries. The mean error of r²SCAN was 0.83 J/m² for 2 loosely measured polycrystals, MgO and Al₂O₃ (45% of their size). Two or three ordered boundaries stood for each."}, {"for": ["TiN"], "about": "DFT at 0 K in the DFT code, on the lowest form that a search with potentials found, but for any that was set aside. r²SCAN relaxed it, and PBEsol and RPBE are single points, scaled to their own bulk volumes. The boundary has the crystal's own composition. The parted faces keep the boundary's repeat, with no larger reconstruction, and may keep part of the boundary. A larger repeat or a further search may find a weaker cut. Our energies of conducting compounds' boundaries have no lab check, as we found no usable measurement."}], "members": [{"member": "MgO", "r²SCAN": 1.71, "HSE06": 1.53, "PBEsol": 1.58}, {"member": "TiN", "r²SCAN": 2.68, "PBEsol": 2.88, "RPBE": 1.96}], "agreement": {"margin": 0.04, "all methods": {"on_each_member's_sign": {"agree": 2, "disagree": 0}, "on_each_pair's_order": {"agree": 1, "disagree": 0}}, "PBEsol against r²SCAN": {"on_each_member's_sign": {"agree": 2, "disagree": 0}, "on_each_pair's_order": {"agree": 1, "disagree": 0}, "mean_difference": 0.035, "mean_absolute_difference_as_percent_of_the_mean_size": 7.5, "mean_absolute_difference_in_changes_between_members_as_percent_of_their_mean_size": 34.0}}}, {"quantity": "the excess volume, in Å³/Å²", "methods_and_checks": [{"for": ["MgO"], "about": "DFT at 0 K in the DFT code, on the lowest form that a search with potentials found, but for any that was set aside. r²SCAN relaxed it, and HSE06 and PBEsol are single points, scaled to their own bulk volumes. The boundary has the crystal's own composition. The parted faces keep the boundary's repeat, or a small multiple of it, with no larger reconstruction, and may keep part of the boundary. A larger repeat or a further search may find a weaker cut. Too few measurements could be compared to pass or fail our energies of oxides' boundaries. The mean error of r²SCAN was 0.83 J/m² for 2 loosely measured polycrystals, MgO and Al₂O₃ (45% of their size). Two or three ordered boundaries stood for each."}, {"for": ["TiN"], "about": "DFT at 0 K in the DFT code, on the lowest form that a search with potentials found, but for any that was set aside. r²SCAN relaxed it, and PBEsol and RPBE are single points, scaled to their own bulk volumes. The boundary has the crystal's own composition. The parted faces keep the boundary's repeat, with no larger reconstruction, and may keep part of the boundary. A larger repeat or a further search may find a weaker cut. Our energies of conducting compounds' boundaries have no lab check, as we found no usable measurement."}], "members": [{"member": "MgO", "r²SCAN": 1.08}, {"member": "TiN", "r²SCAN": 0.56}]}]}